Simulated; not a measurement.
{"formula": "Sc2Mn3Fe", "space_group": "Cmcm", "property": "Bader charges", "method": {"name": "r²SCAN, with Bader's analysis of the density", "program": "our DFT code", "known_error": "In our tests on over 100 crystals, our DFT code's and VASP's mean charges of an element differed by 0.01 e in the median, and by about 0.3 e at most, in perchlorates, where our DFT code's match a calculation with all the electrons."}, "notes": ["Sites are numbered by element in the order of the structure's list, and are given only where an element's atoms differ by 0.05 e or more.", "A Bader charge is not an oxidation state: in a salt it's usually smaller, and in an alloy it also counts how the atoms share the space.", "Our own script averages the atoms' charges, and gives any maximum of the density on a bond between two like atoms of a non-metal or metalloid to those atoms.", "Electrons between the atoms, as in an electride, count as an atom's unless the density has a maximum there.", "The remaining notes are on the crystal's structure and ground state.", "r²SCAN puts the magnetic metals Cr, Fe and Co too low in energy beside many of their compounds, so one that has been made can seem unstable, most of all where that element is among its competing phases.", "A non-collinear magnetic order, of which none was calculated, may be lower.", "r²SCAN can give a metal moments that are too large, or that the real one lacks, and can choose the wrong order.", "r²SCAN's large moments on Mn made several metals' volumes over 5% too large in our tests."], "caution": "The crystal's structure or ground state is in some doubt; see the notes after the results.", "structure": {"cell": {"a": 5.31, "b": 8.63, "c": 8.369}, "sites": [["Sc", "8f", 0, 0.3383, 0.0615], ["Mn", "4c", 0, 0.8407, 0.25], ["Mn", "8g", 0.2484, 0.0957, 0.25], ["Fe", "4a", 0, 0, 0]], "relaxed_in": "r²SCAN", "starting_structure": "a calculated one from the Alexandria database"}, "values": {"mean_charges_e": {"Sc": 1.41, "Mn": -0.61, "Fe": -0.98}, "charges_of_unlike_sites_e": {"Mn1": -0.56, "Mn2": -0.63}, "mean_basin_volumes_Å3": {"Sc": 11.8, "Mn": 17.8, "Fe": 18.7}}, "ground_state": {"method": "r²SCAN", "program": "our DFT code", "energy_above_hull_meV_per_atom": 70, "magnetic_order": "ferrimagnetic", "kind_of_order_is_decided_in_this_method": false}, "notes_on_the_results": {"notes": ["The remaining notes are on the crystal's structure and ground state.", "The crystal's relaxation began in space group P6_3/mmc with 12 atoms in the primitive cell, and didn't keep that symmetry.", "The magnetic order is undecided, since the lowest states are too close to rank with confidence."]}, "run_times": {"this_property": ["Our DFT code, r²SCAN single point with Bader charges (12 atoms, 500 k-points, spin-polarised): 48 s on 16 vCPUs (AMD EPYC)."]}}